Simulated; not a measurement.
{"material": "amorphous Zn₆₇In₁₇W₁₆ oxide", "family": "amorphous oxide semiconductors", "design": {"base": "Zn", "second": "W", "second_percent": 16, "third": "In", "third_percent": 17, "fourth": null, "fourth_percent": 0}, "nominal_atomic_percent": {"In": 7.07, "O": 58.42, "W": 6.65, "Zn": 27.86}, "method": "One cell of this glass, which learned potentials quenched from the melt and DFT then relaxed. One cell's values scatter about the glass's. Springs kept the hot anions from pairing. So fast a quench leaves more disorder than a real glass has, and the composition may really crystallise or unmix. VASP then calculated the cells in r²SCAN+rVV10 at one k-point, without spin. A cell counts as relaxed if no force is over 0.15 eV/Å. A learned potential proposes how the ions follow a strain or a field, and directions in which it slides are pinned. That can leave one cell's modulus a fifth too high. The moduli are Voigt's averages, an upper bound. Neighbours are counted within 1.32 times the cation's usual distance to its three nearest anions, and their means are over the cations. The mean bond length averages each kind of bond's median. The formation energy is from the elements' crystals and molecules, whose runs had their own cutoff and k-meshes, with no correction. The electrons' responses are plain r²SCAN's. The spectrum is of independent electrons on a finer mesh, with the empty bands raised by HSE06's shift. Tauc's line is fitted where α is 30,000 to 200,000 per cm, and no gap is given where it ends well below the cells' lowest transitions. The index is at 633 nm, from ε∞ in a finite field, with that spectrum's dispersion.", "check_against_measurements": {"summary": "Against measurements on dense films and bulk glasses of oxides and oxynitrides, this method's mean error, and its root-mean-square error in a change, were: density 1% low and 5% (45 cases); Young's modulus 18% low and 21% (29 cases); index 1% high and 3% (34 cases); dielectric constant κ 3% low and 37% (76 cases); Tauc gap 13% low and 23% (31 cases, and 1 with no value). Over amorphous materials of all sorts, they were 1% high and 2% for 50 bond lengths, and 1% high and 13% for 53 coordination numbers. No formation energy or thermal conductivity was compared.", "properties": {"density": {"bar": "met", "least_change_taken_as_resolved": "12%"}, "Young's modulus": {"bar": "missed, with an error in a change of 21% (23% among films), against a bar of 11% and 64% for predicting no change", "least_change_taken_as_resolved": "26%"}, "refractive index": {"bar": "missed, with an error in a change of 4.1% among films, against a bar of 3.5% and 19% for predicting no change", "least_change_taken_as_resolved": "7%"}, "dielectric constant κ": {"bar": "missed, with an error in a change of 37% (45% among films), against a bar of 15% and 90% for predicting no change", "least_change_taken_as_resolved": "57%"}, "mean bond length": {"bar": "missed, with an error in a change of 2.7% among films, against a bar of 2% and 22% for predicting no change", "least_change_taken_as_resolved": "4%"}, "mean coordination number": {"bar": "missed, with an error in a change of 13% (15% among films), against a bar of 10% and 69% for predicting no change", "least_change_taken_as_resolved": "17%"}}}, "atoms_in_the_cell": {"In": 8, "O": 58, "W": 6, "Zn": 28}, "density_g_per_cm3": 6.175, "youngs_modulus_gpa": 75.788, "mean_coordination": 4.667, "mean_bond_length_angstrom": 2.007, "formation_energy_ev_per_atom": -1.753, "bulk_modulus_gpa": 77.473, "shear_modulus_gpa": 28.343, "failures": [], "structure_from_the_learned_potential": {"cubic_cell_side_angstrom": 10.982, "positions_angstrom": {"In": [[6.401, 3.647, 5.891], [3.264, 3.903, 6.67], [8.762, 0.846, 8.115], [6.963, 9.77, 2.448], [5.046, 1.239, 7.61], [1.273, 4.183, 9.137], [8.495, 8.863, 7.734], [8.722, 5.681, 8.509]], "O": [[1.857, 0.318, 5.29], [10.337, 1.326, 6.77], [5.668, 2.874, 10.951], [10.321, 4.342, 8.281], [2.121, 2.824, 10.611], [8.397, 5.545, 6.23], [1.669, 2.037, 3.118], [4.48, 5.973, 10.399], [8.578, 1.94, 9.792], [9.426, 6.622, 10.514], [2.984, 8.687, 1.295], [4.384, 8.868, 9.658], [6.853, 8.148, 10.78], [5.802, 10.458, 0.812], [8.088, 7.997, 2.525], [6.127, 5.854, 4.703], [4.721, 0.485, 9.572], [5.437, 5.154, 6.995], [10.764, 7.924, 1.569], [9.714, 1.191, 3.755], [4.241, 3.073, 8.462], [8.669, 10.331, 1.206], [2.722, 5.499, 8.242], [4.389, 7.635, 6.421], [7.431, 2.428, 1.734], [7.051, 10.183, 8.928], [7.048, 4.95, 9.458], [8.16, 3.339, 4.914], [2.903, 6.432, 2.933], [0.627, 4.613, 2.287], [2.919, 9.074, 4.15], [6.938, 2.239, 7.558], [10.415, 1.791, 1.226], [6.364, 5.239, 1.6], [4.789, 10.745, 6.132], [10.129, 9.2, 4.866], [6.801, 8.303, 5.314], [10.564, 6.436, 4.628], [5.388, 8.112, 2.772], [3.98, 3.71, 1.717], [9.943, 7.303, 7.734], [1.49, 10.715, 10.707], [1.599, 8.4, 6.779], [1.553, 2.921, 7.388], [7.033, 7.293, 7.775], [3.84, 0.383, 3.045], [2.397, 5.313, 5.472], [8.186, 10.541, 6.506], [2.372, 10.707, 7.887], [9.975, 10.022, 8.656], [5.771, 2.984, 3.502], [0.974, 10.365, 2.538], [6.72, 0.257, 3.897], [4.607, 2.501, 5.811], [8.61, 5.351, 3.164], [10.698, 3.8, 4.817], [1.362, 5.538, 10.771], [1.494, 8.187, 9.791]], "W": [[2.12, 0.384, 3.522], [6.012, 6.944, 6.211], [9.278, 4.99, 4.748], [5.78, 3.524, 1.734], [3.569, 8.058, 2.827], [5.895, 9.622, 10.21]], "Zn": [[4.875, 4.919, 8.883], [2.858, 6.81, 9.978], [1.12, 9.081, 0.68], [0.916, 1.426, 0.169], [9.772, 0.046, 5.32], [10.878, 6.014, 1.042], [1.393, 5.345, 3.908], [10.819, 2.81, 2.878], [6.321, 6.236, 10.788], [3.1, 9.674, 6.263], [7.903, 1.901, 3.561], [1.274, 1.034, 7.107], [10.884, 7.288, 9.493], [4.998, 1.267, 4.318], [0.847, 9.526, 8.383], [8.562, 1.344, 0.574], [3.953, 2.253, 10.231], [7.046, 3.017, 9.476], [8.891, 8.228, 0.667], [6.883, 6.561, 3.043], [10.907, 7.878, 6.011], [9.936, 8.106, 3.348], [10.129, 0.04, 2.258], [10.67, 3.243, 6.727], [2.231, 4.262, 1.118], [2.517, 6.748, 6.751], [6.544, 10.212, 5.588], [3.05, 10.43, 9.694]]}}, "structure_relaxed_by_dft": {"cubic_cell_side_angstrom": 10.873, "positions_angstrom": {"In": [[6.251, 3.601, 5.707], [3.223, 3.899, 6.607], [8.628, 0.901, 7.999], [6.879, 9.628, 2.409], [4.887, 1.193, 7.505], [1.264, 4.185, 9.055], [8.483, 8.802, 7.781], [8.598, 5.654, 8.449]], "O": [[1.856, 0.285, 5.222], [10.246, 1.319, 6.697], [5.587, 2.839, 10.872], [10.202, 4.344, 8.191], [2.133, 2.933, 10.56], [8.272, 5.626, 6.148], [1.659, 1.989, 3.022], [4.344, 5.851, 10.46], [8.477, 2.033, 9.647], [9.29, 6.539, 10.413], [2.98, 8.56, 1.174], [4.345, 8.707, 9.485], [6.761, 8.075, 10.686], [5.663, 10.343, 0.841], [8.032, 7.894, 2.501], [6.028, 5.699, 4.661], [4.706, 0.44, 9.489], [5.392, 5.102, 6.951], [10.661, 7.841, 1.522], [9.657, 1.187, 3.716], [4.187, 3.031, 8.403], [8.547, 10.211, 1.124], [2.736, 5.49, 8.175], [4.399, 7.603, 6.394], [7.348, 2.351, 1.729], [7.047, 10.132, 8.904], [6.898, 4.934, 9.364], [8.156, 3.302, 4.964], [2.854, 6.21, 2.691], [0.601, 4.561, 2.232], [2.839, 8.829, 4.043], [6.8, 2.182, 7.408], [10.248, 1.801, 1.186], [6.313, 5.16, 1.607], [4.768, 10.6, 6.0], [10.062, 9.107, 4.834], [6.79, 8.124, 5.167], [10.48, 6.387, 4.56], [5.328, 7.944, 2.692], [3.936, 3.613, 1.849], [9.918, 7.254, 7.731], [1.579, 10.736, 10.74], [1.599, 8.365, 6.7], [1.531, 2.919, 7.339], [6.981, 7.282, 7.75], [3.813, 0.273, 2.973], [2.431, 5.327, 5.383], [8.132, 10.392, 6.462], [2.454, 10.664, 7.805], [9.919, 10.034, 8.644], [5.806, 2.9, 3.571], [0.903, 10.193, 2.521], [6.69, 0.196, 3.863], [4.442, 2.436, 5.732], [8.551, 5.243, 3.1], [10.657, 3.804, 4.777], [1.25, 5.627, 10.595], [1.509, 8.237, 9.673]], "W": [[2.088, 0.335, 3.445], [6.001, 6.842, 6.184], [9.183, 4.947, 4.715], [5.731, 3.452, 1.763], [3.515, 7.861, 2.698], [5.807, 9.56, 10.103]], "Zn": [[4.771, 4.894, 8.85], [2.91, 6.92, 9.906], [1.067, 9.061, 0.67], [0.916, 1.546, 0.199], [9.703, 0.038, 5.266], [10.642, 5.906, 1.066], [1.346, 5.283, 3.876], [10.692, 2.791, 2.842], [6.212, 6.192, 10.734], [3.1, 9.556, 6.15], [7.836, 1.859, 3.566], [1.27, 1.03, 7.037], [0.042, 7.065, 9.476], [4.938, 1.152, 4.29], [0.83, 9.458, 8.236], [8.431, 1.327, 0.494], [3.884, 2.193, 10.166], [6.871, 3.001, 9.313], [8.792, 8.16, 0.624], [6.829, 6.474, 3.058], [10.793, 7.762, 5.974], [9.882, 8.053, 3.299], [9.989, 0.046, 2.188], [10.551, 3.23, 6.656], [2.317, 4.433, 1.129], [2.542, 6.733, 6.693], [6.526, 10.017, 5.536], [2.994, 10.247, 9.626]]}}, "run_times": ["melt and quench on the learned potential PET-MAD-S 1.6 (with VASP's single points, to correct its pressure), 6 runs (97 to 100 atoms): 1,860 to 7,236 s each on 16 vCPUs (AMD EPYC, Intel Xeon).", "r²SCAN+rVV10 relaxation in VASP, 6 runs (97 to 100 atoms): 3,092 to 31,171 s each on 16 vCPUs (AMD EPYC, Intel Xeon).", "r²SCAN response to a field in VASP, 4 runs (97 to 100 atoms): 2,667 to 3,407 s each on 16 vCPUs (AMD EPYC, Intel Xeon).", "r²SCAN+rVV10 force constants in VASP, 4 runs (97 to 100 atoms): 1,953 to 3,647 s each on 16 vCPUs (AMD EPYC).", "r²SCAN+rVV10 elastic constants in VASP, 6 runs (97 to 100 atoms): 3,411 to 10,614 s each on 16 vCPUs (AMD EPYC).", "HSE06 levels in VASP, 4 runs (97 to 100 atoms): 278 to 501 s each on 16 vCPUs (AMD EPYC).", "r²SCAN optical spectrum in VASP, 4 runs (97 to 100 atoms): 1,403 to 2,066 s each on 16 vCPUs (AMD EPYC, Intel Xeon)."]}